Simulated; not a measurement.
{"formula": "BaB4O7", "space_group": "Pnma", "property": "Seebeck coefficient against doping and temperature", "of": {"carriers": "holes"}, "method": {"name": "Boltzmann equation at a constant relaxation time, on r²SCAN's bands with spin–orbit coupling", "program": "The DFT code and BoltzTraP2 26.3.1", "known_error": "In our only tests with gaps over 1 eV in r²SCAN, on three oxides and TiCoSb, whose gaps reach 2.2 eV, it fell short of all 14 measured coefficients, typically by a third. Our checks add no k-points between the lines that a note describes, so a value can occasionally be off by several times what they show, above all where many bands cross near an edge, as in a supercell."}, "notes": ["Each mass is that of one parabolic band with as many holes and the same conductivity or Seebeck coefficient.", "While one sign of carrier conducts, the coefficient depends on how the relaxation time changes with energy, and not on its length. The second set of values has scattering in proportion to the density of states, which in doped crystals missed measurements by more, nearly always falling short, and sometimes had the wrong sign.", "Doping only moves the Fermi level in the static crystal's bands, which is crude at 10²¹ per cm³. Phonon drag and polarons are left out, and whether the crystal can be so doped or so heated isn't calculated.", "The remaining notes are on the crystal's structure and ground state.", "The measured crystal that matches it was made under high pressure, and may be only metastable at normal pressure.", "The gap in r²SCAN is typically 20 to 30% too narrow, by our tests."], "caution": "Some of these results are doubtful; see the notes after them.", "values": {"net_doping_per_cm3": [1e+18, 1e+19, 1e+20, 1e+21], "seebeck_coefficient_microvolt_per_K": {"300 K": [743, 544, 346, 146], "600 K": [787, 589, 390, 190], "900 K": [816, 618, 420, 220]}, "seebeck_coefficient_with_scattering_by_density_of_states_microvolt_per_K": {"300 K": [739, 540, 342, 141], "600 K": [779, 580, 381, 180], "900 K": [804, 606, 407, 207]}, "seebeck_coefficient_by_axis_microvolt_per_K": {"a": {"300 K": [745, 547, 350, 174], "600 K": [null, null, null, null], "900 K": [null, null, null, null]}, "b": {"300 K": [739, 540, 341, 139], "600 K": [781, 582, 384, 183], "900 K": [811, 612, 414, 215]}, "c": {"300 K": [758, 559, 361, 161], "600 K": [797, 598, 399, 197], "900 K": [819, 620, 422, 221]}}, "conductivity_over_relaxation_time_1e18_per_ohm_m_s": {"300 K": [0.0064, 0.064, 0.64, 6.2], "600 K": [0.0053, 0.053, 0.53, 5.0], "900 K": [0.0044, 0.044, 0.43, 4.1]}, "conductivity_over_relaxation_time_by_axis_1e18_per_ohm_m_s": {"a": {"300 K": [0.00066, 0.0066, 0.065, 0.61], "600 K": [null, null, null, null], "900 K": [null, null, null, null]}, "b": {"300 K": [0.014, 0.14, 1.4, 14], "600 K": [0.011, 0.11, 1.1, 10], "900 K": [0.009, 0.09, 0.9, 8.4]}, "c": {"300 K": [0.0042, 0.042, 0.42, 4.3], "600 K": [0.0039, 0.039, 0.39, 3.8], "900 K": [0.0033, 0.033, 0.33, 3.1]}}, "fermi_level_below_the_valence_band_top_eV": {"300 K": [-0.17, -0.11, -0.05, 0.02], "600 K": [-0.38, -0.26, -0.14, -0.01], "900 K": [-0.61, -0.43, -0.25, -0.06]}, "conductivity_mass_in_electron_masses": {"300 K": [4.4, 4.4, 4.4, 4.6], "600 K": [5.3, 5.3, 5.3, 5.6], "900 K": [6.5, 6.5, 6.5, 6.9]}, "seebeck_mass_in_electron_masses": {"300 K": [6.9, 6.9, 6.8, 5.8], "600 K": [4.9, 4.9, 4.8, 4.4], "900 K": [4.1, 4.1, 4.0, 3.8]}, "highest_power_factor_over_relaxation_time_1e10_W_per_m_K2_s": {"300 K": 14, "600 K": 18, "900 K": 20}, "doping_at_that_power_factor_per_cm3": {"300 K": 7e+20, "600 K": 1e+21, "900 K": 1e+21}, "seebeck_coefficient_at_that_power_factor_microvolt_per_K": {"300 K": 179, "600 K": 190, "900 K": 220}, "gap_of_these_bands_eV": 7.21}, "structure": {"cell": {"a": 9.014, "b": 10.997, "c": 4.306}, "sites": [["Ba", "4c", 0.1473, 0.25, 0.2297], ["B", "8d", 0.0894, 0.6264, 0.2062], ["B", "8d", 0.1578, 0.0005, 0.7216], ["O", "4c", 0.3665, 0.25, 0.7861], ["O", "8d", 0.0634, 0.1045, 0.7041], ["O", "8d", 0.1089, 0.6059, 0.8748], ["O", "8d", 0.1957, 0.538, 0.3777]], "relaxed_in": "r²SCAN", "starting_structure": "a measured one from the Crystallography Open Database"}, "ground_state": {"method": "r²SCAN", "program": "dft", "energy_above_hull_meV_per_atom": 0, "magnetic_order": "none"}, "notes_on_the_results": {"notes": ["The bands have a gap of 7.21 eV, against a gap of 7.20 eV without spin–orbit coupling.", "Within 0.3 eV of their top, the valence bands have maxima at the zone-boundary point k = (0, 0, 0.5) (one valley, shared by 2 bands), at the zone-boundary point k = (0, 0.5, 0) (one valley, 0.19 eV lower) and at the zone-boundary point k = (0.5, 0.5, 0.5) (one valley, shared by 2 bands, 0.21 eV lower). Here k is in the reciprocal axes of the conventional cell. Valleys with a barrier of under 15 meV between them count as one. Where two bands cross, the interpolation can make the crossing look like a valley.", "The sums count the calculated bands' states within 1.2 eV of the band edges, with BoltzTraP2's limit on the Fermi function's argument (fd._FD_XMAX) set to 60. For the second set, our script finds the mean squared velocity at each energy in bins of 0.005 meV, on up to eight randomly shifted k-meshes.", "BoltzTraP2 interpolated the bands from 307 k-points that symmetry leaves distinct, and misses further points near the edges by about 1 meV. The crystal's lattice planes lie up to 11.0 Å apart, so each k-point near a band edge was put on a line of 12 across the zone, at right angles to those planes. As a check, the sums were repeated with lines of half as many, and with a Fourier series that is smoother from one line to the next, each time with other random shifts. That changes the given tables of Seebeck coefficients and conductivities by 5% or less, with a coefficient's size taken as at least 86 μV/K and at most 500. Any that it changes by over 5%, or doesn't give, is null, as is an axis's coefficient wherever its conductivity is. So is any mass or power factor that rests on one, or itself changes by over 10%, or whose best doping isn't settled.", "The values without an axis are for grains of all orientations side by side. It can conduct under 5% as well along a as it does at best, so the coefficient there is of little use.", "The highest power factor is sought among the dopings of 10¹⁷ to 10²¹ per cm³ that give the coefficient the carriers' own sign, and leave the Fermi level within 0.5 eV of the gap. At 600 and 900 K it is still rising at one of those limits."]}, "run_times": {"this_property": ["r²SCAN+SOC single point with band energies, 3 runs (48 atoms, 24 k-points): from 24 s (bands at 8 k-points) to 2.9 min (bands at 131 k-points) on 16 vCPUs (AMD EPYC), summing to 3.9 min.", "r²SCAN+SOC single point with band energies, 2 runs (48 atoms, 24 k-points, bands at 93 k-points): 6.5 to 7.9 min each on 16 vCPUs (Intel Xeon).", "BoltzTraP2, band interpolation and Boltzmann transport, 3 runs (48 atoms, 25 bands): from 26 s (307 irreducible k-points) to 30 s (168 irreducible k-points) on 4 vCPUs (AMD EPYC), summing to 86 s.", "BoltzTraP2, band interpolation and search for valleys (48 atoms, 25 bands, 127 irreducible k-points): 2 s on 4 vCPUs (Intel Xeon).", "Together these used 5.0 vCPU-hours."]}}